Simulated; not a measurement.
{"formula": "CdZn4Te4S", "space_group": "Imm2", "property": "doping limits", "method": {"name": "r²SCAN+rVV10 supercells of the charged native defects, at one k-point, corrected for their size, and set against HSE06's band edges", "program": "VASP 6.6.1, with our DFT code for the band edges and the permittivity, and pydefect 0.10.1 for the correction", "known_error": "Where two crystals' limits differed by 0.75 eV or more, the one with the lower value had reached the higher measured carrier density in 26 of 26 p-type pairs, mostly against three oxides, and 36 of 47 n-type ones, and in wide gaps the limits can be too hopeful by 0.7 eV or more."}, "notes": ["The limits are from vacancies of Cd, Zn, Te and S; interstitial Cd, Zn, Te and S; the antisites S on Cd, S on Zn, Te on Cd, Te on Zn, Cd on S, Cd on Te, Zn on S and Zn on Te. Net charges are in brackets, with any spin. With its electrons paired, each is taken at its usual charges, or, if it has none, at growing charges of both signs, up to one that is too great for it, and beyond 4 only as far as its ions' full charges lead. Unpaired electrons are tried where one of those states has a level for them. A listed state needn't be the defect's stable one anywhere in the gap, and at a high charge may include carriers that the host traps beside it. The supercell has 50 atoms, and its images lie 10.5 Å apart. There, at one mean-value k-point, away from Γ, VASP relaxed 113 defect structures with PBEsol, and then, with r²SCAN+rVV10, each defect's best at each charge that it held. A relaxation stops, often at its first step in the second functional, once it is predicted to gain under 4 meV more in the first or 8 meV in the second, and that gain is counted. One that runs out of steps may have up to 50 meV left. The size correction (after Kumagai and Oba) uses a static permittivity of 10.2 to 10.3 by axis.", "A limit is the Fermi level at which the first of these native defects costs nothing, and says nothing of whether a dopant dissolves or is shallow.", "The remaining notes are on the crystal's structure and ground state.", "The gap in r²SCAN+rVV10 is typically 20 to 30% too narrow, by our tests.", "With spin–orbit coupling a gap in r²SCAN+rVV10 is usually too narrow, so it needn't be nearer the real one than the gap without."], "caution": "Some of these results are doubtful; see the notes after them.", "values": {"host_band_gap_eV": 2.01, "p_type_limit_above_valence_band_eV": -0.54, "n_type_limit_below_conduction_band_eV": 0.17, "growth_for_these_limits": "the best for each doping"}, "structure": {"cell": {"a": 4.276, "b": 21.19, "c": 6.039}, "sites": [["Cd", "2a", 0, 0, 0], ["Zn", "4d", 0, 0.2031, 0.0543], ["Zn", "4d", 0, 0.4078, 0.0528], ["Te", "4d", 0, 0.1009, 0.3018], ["Te", "4d", 0, 0.3045, 0.3023], ["S", "2b", 0, 0.5, 0.2638]], "relaxed_in": "r²SCAN+rVV10", "starting_structure": "a calculated one, made by putting other elements into a structure from the Materials Project or the Crystallography Open Database and relaxing it with the learned potential PET-OMat"}, "ground_state": {"method": "r²SCAN+rVV10", "program": "our DFT code", "energy_above_hull_meV_per_atom": 28, "magnetic_order": "none"}, "notes_on_the_results": {"notes": ["Aligned by the mean electrostatic potential, HSE06's valence-band top lies 0.26 eV below r²SCAN+rVV10's, and its conduction-band bottom 0.22 eV above r²SCAN+rVV10's, whose gap is 1.53 eV with the supercell's settings. These values leave out spin–orbit coupling, which narrows the ground state's gap by 0.20 eV. The chemical potentials are bounded by the crystal's competing phases, calculated in our DFT code with r²SCAN+rVV10 at 0 K. Any lower form of its own formula is ignored. These energies put the crystal 28 meV per atom above its competing phases of other formulas, which is within the functional's error, so it is taken as level with them, which narrows the chemical potentials' range or fixes them.", "p-type limit: −0.54 eV, counted from the valence-band top into the gap, and so inside the band. Only with the Fermi level there would interstitial Zn (2+) cost nothing. This is with chemical potentials, counted from the elements at 0 K, of −1.03 eV for Cd, −1.07 eV for Zn, 0.00 eV for Te and −0.88 eV for S, in equilibrium with elemental Te, solid CdTe from the Materials Project, solid ZnS from the Materials Project and solid ZnTe from the Materials Project.", "In that growth, with the Fermi level at the valence-band top, the formation energies, in the order in which the donors would pin it, are 1.08 eV for interstitial Zn (2+), 1.16 eV for Te on Zn (2+), 1.28 eV for interstitial Cd (2+), 1.48 eV for the S vacancy (2+), 1.49 eV for Te on Cd (2+), 1.70 eV for the Te vacancy (2+), 4.25 eV for Zn on Te (4+), 2.38 eV for Cd on S (2+), 1.29 eV for Te on Zn (+, spin 1/2), 2.59 eV for S on Zn (2+), 2.61 eV for Cd on Te (2+), 1.37 eV for Te on Cd (+, spin 1/2), 2.92 eV for Zn on S (2+), 3.13 eV for Zn on Te (2+), 2.38 eV for interstitial Zn (+, spin 1/2), 2.41 eV for the S vacancy (+, spin 1/2), 2.50 eV for S on Zn (+, spin 1/2), 2.76 eV for interstitial Cd (+, spin 1/2), 2.86 eV for S on Cd (+, spin 1/2), 3.18 eV for Cd on S (+, spin 1/2), 3.50 eV for Zn on S (+, spin 1/2), 3.52 eV for Cd on Te (+, spin 1/2), 3.76 eV for the Te vacancy (+, spin 1/2) and 3.93 eV for Zn on Te (+, spin 1/2). Where a defect costs more at a greater charge, by these energies it never takes that charge with the Fermi level in the gap. Interstitial Zn (2+) has 4 Te at 2.65 to 2.69 Å and 4 Zn at 2.99 to 3.18 Å.", "n-type limit: 0.17 eV, counted from the conduction-band bottom into the gap. With the Fermi level there, the Zn vacancy (2−) costs nothing. By HSE06's edges that is too near the edge to tell whether n-type doping is hindered. This is with chemical potentials, counted from the elements at 0 K, of 0.00 eV for Cd, −0.03 eV for Zn, −1.03 eV for Te and −1.91 eV for S, in equilibrium with elemental Cd, solid CdTe from the Materials Project, solid ZnS from the Materials Project and solid ZnTe from the Materials Project.", "In that growth, with the Fermi level at the conduction-band bottom, the formation energies, in the order in which the acceptors would pin it, are −0.34 eV for the Zn vacancy (2−), −0.30 eV for the Cd vacancy (2−), 0.44 eV for the S vacancy (2−), 1.08 eV for the Te vacancy (2−), 1.85 eV for the Te vacancy (3−, spin 1/2), 1.45 eV for Zn on S (2−), 0.83 eV for the S vacancy (−, spin 1/2), 1.72 eV for Zn on Te (2−), 2.59 eV for Cd on S (3−, spin 1/2), 2.61 eV for Zn on Te (3−, spin 1/2), 3.52 eV for Zn on S (4−), 1.78 eV for Cd on S (2−), 2.70 eV for Zn on S (3−, spin 1/2), 3.65 eV for Zn on Te (4−), 3.71 eV for Cd on S (4−), 3.74 eV for Cd on Te (4−), 1.92 eV for Cd on Te (2−), 3.10 eV for Cd on Te (3−, spin 1/2), 1.17 eV for the Zn vacancy (−, spin 1/2), 1.34 eV for the Cd vacancy (−, spin 1/2), 2.74 eV for interstitial S (2−), 1.56 eV for Zn on S (−, spin 1/2), 1.69 eV for Cd on S (−, spin 1/2), 1.78 eV for the Te vacancy (−, spin 1/2), 3.83 eV for interstitial Te (2−), 2.17 eV for Zn on Te (−, spin 1/2), 2.24 eV for Cd on Te (−, spin 1/2), 3.53 eV for interstitial S (−, spin 1/2) and 3.94 eV for interstitial Te (−, spin 1/2). Where a defect costs more at a greater charge, by these energies it never takes that charge with the Fermi level in the gap. Around the Zn vacancy (2−), its 4 nearest Te (at first 2.63 Å away) move about 0.15 Å inwards.", "S on Cd (4+), S on Cd (2+), S on Cd (3+), S on Zn (4+), S on Zn (3+), Te on Cd (4+), Te on Cd (3+), Te on Zn (4+), Te on Zn (3+), Cd on S (4+), Cd on S (3+), Cd on Te (4+), Cd on Te (3+), Zn on S (4+), Zn on S (3+) and Zn on Te (3+) are left out, since each doesn't hold that charge here, and takes electrons from the valence band or from distant atoms. Whether a defect holds a charge was tested only in PBEsol or r²SCAN, so a state that is left out might be held with the Fermi level between r²SCAN's band edge and HSE06's. The p-type limit lies beyond r²SCAN's own band edge, so such a state could pin the Fermi level sooner. A hole or an electron in a wide orbital that is made of a band's own states is taken to move with that band's edge from r²SCAN to HSE06. The formation energies above include that change, which is 0.22 eV for the Te vacancy (+, spin 1/2), 0.26 eV for S on Cd (+, spin 1/2), 0.26 eV for the Cd vacancy (−, spin 1/2), 0.26 eV for the Zn vacancy (−, spin 1/2), 0.22 eV for Cd on Te (3−, spin 1/2) and 0.22 eV for Zn on S (3−, spin 1/2)."]}, "run_times": {"this_property": ["Our DFT code, r²SCAN single point (10 atoms, 36 k-points): 5 s on 4 vCPUs (AMD EPYC 9R45).", "Our DFT code, r²SCAN single point (10 atoms, 200 k-points): 8 s on 16 vCPUs (Intel Xeon).", "Our DFT code, r²SCAN single point with band energies, 3 runs (10 atoms): from 15 s (36 k-points, bands at 4 k-points) to 32 s (36 k-points, bands at 60 k-points) on 4 vCPUs (Intel Xeon), summing to 68 s.", "Our DFT code, HSE06 single point with band energies (10 atoms, 48 k-points, bands at 1 k-point): 57 s on 16 vCPUs (AMD EPYC).", "Our DFT code, r²SCAN DFPT Γ-point phonons, permittivity and Born charges with their ground state (10 atoms, 64 k-points, 432-point k-mesh for the density and further k-points of its own for the field's response): 7 s on one H100 GPU.", "pydefect, finite-size charge corrections, 166 runs: 2 to 4 s each on 4 vCPUs (AMD EPYC), summing to 7.9 min.", "Its runs, timed or not, include those on the perfect crystal, and any on an element, but not those behind its hull of competing phases."]}}